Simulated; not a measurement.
{"formula": "Ti4NbCo", "space_group": "C2/m", "property": "Bader charges", "method": {"name": "r²SCAN, with Bader's analysis of the density", "program": "our DFT code", "known_error": "In our tests on over 100 crystals, our DFT code's and VASP's mean charges of an element differed by 0.01 e in the median, and by about 0.3 e at most, in perchlorates, where our DFT code's match a calculation with all the electrons."}, "notes": ["Sites are numbered by element in the order of the structure's list, and are given only where an element's atoms differ by 0.05 e or more.", "A Bader charge is not an oxidation state: in a salt it's usually smaller, and in an alloy it also counts how the atoms share the space.", "Our own script averages the atoms' charges, and gives any maximum of the density on a bond between two like atoms of a non-metal or metalloid to those atoms.", "Electrons between the atoms, as in an electride, count as an atom's unless the density has a maximum there.", "The remaining notes are on the crystal's structure and ground state.", "r²SCAN puts the magnetic metals Cr, Fe and Co too low in energy beside many of their compounds, so one that has been made can seem unstable, most of all where that element is among its competing phases.", "r²SCAN can give a metal moments that are too large, or that the real one lacks, and can choose the wrong order."], "caution": "The crystal's structure or ground state is in some doubt; see the notes after the results.", "structure": {"cell": {"a": 9.483, "b": 4.365, "c": 5.623, "beta": 124.59}, "sites": [["Ti", "4i", 0.3098, 0, 0.6722], ["Ti", "4i", 0.3482, 0, 0.1943], ["Nb", "2a", 0, 0, 0], ["Co", "2c", 0, 0, 0.5]], "relaxed_in": "r²SCAN", "starting_structure": "a calculated one from the Alexandria database"}, "values": {"mean_charges_e": {"Ti": 0.69, "Nb": -0.92, "Co": -1.85}, "charges_of_unlike_sites_e": {"Ti1": 0.56, "Ti2": 0.82}, "mean_basin_volumes_Å3": {"Ti": 13.1, "Nb": 22.9, "Co": 20.7}}, "ground_state": {"method": "r²SCAN", "program": "our DFT code", "energy_above_hull_meV_per_atom": 92, "magnetic_order": "ferromagnetic", "kind_of_order_is_decided_in_this_method": false}, "notes_on_the_results": {"notes": ["The remaining notes are on the crystal's structure and ground state.", "The magnetic order is undecided, since the lowest states are too close to rank with confidence."]}, "run_times": {"this_property": ["Our DFT code, r²SCAN single point with Bader charges (6 atoms, 1,152 k-points, spin-polarised): 83 s on 16 vCPUs (Intel Xeon)."]}}